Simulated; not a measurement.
{"formula": "BaPd3Ga2", "space_group": "P6/mmm", "property": "electric field gradients and quadrupole couplings", "method": {"name": "r²SCAN", "program": "our DFT code", "known_error": "In our tests on 74 crystals, 83 quadrupole couplings of various elements lay typically 10% from the measured ones, and within 25% four times in five, though small ones can be far off."}, "notes": ["The gradients are for atoms at rest. Vzz is the tensor's principal value of largest size. A coupling is the size of eQVzz/h, for the isotope's tabulated quadrupole moment Q (Stone, IAEA, INDC(NDS)-0833, 2021).", "The gradient at Pd is what is left of large parts that cancel. In our repeats of gradients over 0.3 × 10²¹ V/m² that passed our other checks, our DFT code's and VASP's sizes differed by over a quarter at 3 of 36 sites of Pd and 12 of 55 of Pt."], "caution": "Some of these results are doubtful; see the notes after them.", "structure": {"cell": {"a": 5.818, "c": 3.944}, "sites": [["Ba", "1a", 0, 0, 0], ["Pd", "3g", 0.5, 0, 0.5], ["Ga", "2c", "1/3", "2/3", 0]], "relaxed_in": "r²SCAN", "starting_structure": "a calculated one from the Alexandria database"}, "values": {"sites": {"Ba": {"Vzz_1e21_V_per_m2": 12.0, "asymmetry": 0.0, "isotope": "137Ba", "quadrupole_coupling_size_MHz": 68.6, "highest_NQR_line_MHz": 34.3}, "Pd": {"Vzz_1e21_V_per_m2": 6.51, "asymmetry": 0.54, "isotope": "105Pd", "quadrupole_coupling_size_MHz": 104, "highest_NQR_line_MHz": 29.7}, "Ga": {"Vzz_1e21_V_per_m2": -6.88, "asymmetry": 0.0, "Vzz_axis": "along c", "isotope": "69Ga", "quadrupole_coupling_size_MHz": 28.5, "highest_NQR_line_MHz": 14.2}}}, "ground_state": {"method": "r²SCAN", "program": "our DFT code", "energy_above_hull_meV_per_atom": 0, "magnetic_order": "none"}, "notes_on_the_results": {"notes": ["By Löwdin's projections, Ga's p orbital along the axis of Vzz holds 0.84 electrons, and the two across it 0.69 each on average. These counts move charge from anions to cations, so they compare only between sites with like neighbours, and to about 0.03 electron. In our tests an imbalance of under 0.2 electron followed the gradient poorly.", "At Ba and Pd, a coarser mesh of k-points may change the gradient by up to a quarter, or by 0.04 × 10²¹ V/m² where it is small."]}, "run_times": {"this_property": ["Our DFT code, r²SCAN single point with electric field gradients, 2 runs (6 atoms): 18 s (1,936 k-points) and 37 s (4,116 k-points) on 4 vCPUs (AMD EPYC).", "Our DFT code, r²SCAN single point (6 atoms, 1,053 k-points): 17 s on 4 vCPUs (AMD EPYC).", "Together these used 4.8 vCPU-minutes."]}}